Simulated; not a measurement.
{"film": "amorphous InGaZnO₄ (cooled at 3 K/ps)", "defect": "one added H", "series": "Added H atoms in amorphous InGaZnO₄ (cooled at 3 K/ps), from site to site", "method": "Plane-wave PAW DFT in our DFT code, at the one k-point (¼, ¼, ¼) and at the film's own fixed lattice. r²SCAN found the structures, with the middle of a smooth cutoff at 330 eV in the searches and then at 540 eV. HSE06, DD-PBE0 and HISS are single points at those structures, at 510 eV. DD-PBE0 has 1/ε∞ = 0.275 of exact exchange, by the film's calculated ε∞, and HISS is a double range-separated hybrid. An even number of electrons was relaxed without spin, and then tested for a lower magnetic state in r²SCAN, but in the hybrids only at saddles with a narrow gap. \"HSE06, relaxed\" is no single point, but has each structure converged again in HSE06. At each charge DFT relaxed starting structures about the site, and for a full shell that stayed there a learned potential proposed more. The lowest form at the site was taken, which needn't be the lowest in the cell. Where hops were searched, it then settled, step by step, into any lower minimum that it reaches with its electrons kept, either over less than 0.2 eV or, if that minimum is no hop away, by a way no higher than its lowest hop. Values are for the settled form unless they say otherwise. H was searched throughout one sphere, of radius 3.5 Å about an O, so its forms lie at different places. At +1 it's a hydroxyl. At −1 it was searched as H⁻ on metal, and separately as a hydroxyl beside two electrons that metals trap within 4.2 Å of the H, and a level takes the lower of those in each method unless it says otherwise. That second search mostly began by drawing two metals together as the O between them made way. It had no learned potential, hops or settling, so how fast its form arises is unknown, and charge 0 wasn't started from it. A hop moves an O or H by over 1.5 Å to another site, or changes what an H is bonded to. It keeps any trapped electrons at every minimum and saddle on its way, and in r²SCAN has a barrier back of at least 0.15 eV. Its barrier is r²SCAN's highest saddle over the start, with no zero-point energy or correction for images. Where it has several, those within 0.1 eV of that one were tested too, and some lower ones, as where its prefactor is large. Its rate adds the waiting time over any of them that lengthens the wait by a quarter or more in some method. An untested one may still be the slowest. A rate is along that one way, and counts no time in any minimum but the start. A hop's end may fall further. A single hop may be undone, so these aren't the activation energies of diffusion. Climbing-image nudged elastic bands (NEBs) ran towards the likeliest neighbouring minima. A saddle was sought at each hump, and any that converged was relaxed down both sides, until saddles, or NEBs with no hump, joined the two ends, or a few rounds had run. The lowest hops found are given, with each sort of end in turn. Rates are from harmonic transition-state theory with quantum modes and no thermal expansion, times Skodje and Truhlar's tunnelling factor for a parabolic barrier. A prefactor is one saddle's rate divided by exp(−barrier/kT), so it includes the zero-point energy, which the barrier leaves out. Every method's rate has r²SCAN's prefactor, in which any other mode within 15 cm⁻¹ of zero counts as 15. The modes are the whole cell's, at the lower cutoff. Structures and charges are r²SCAN's. In, Ga and Zn count as bonded to O within 2.65, 2.35 and 2.5 Å, and to H within 2.45, 2.2 and 2.25. A bond to O is broken or made if it passes that by 0.15 Å on both sides. Coordinates are in Å from the O, the vacant site, the H or the middle of two H.", "film's_making": "The film is modelled by 8 cubic, periodic and stoichiometric cells of 168 atoms, with no surface and no hydrogen of their own. A learned potential cooled each from a melt, at 3 K/ps from 1,900 to 700 K, at no pressure. r²SCAN relaxed the cells to zero pressure, though a cube keeps a shear stress of about 1 GPa, and aged them: it put a vacancy (neutral, and +2) or a proton at each O, or a hydride beside each metal atom, relaxed, undid that and relaxed again, and kept any form that was over 0.04 eV lower with no O–O or metal–metal bond. A wider search can still find lower ones. A sputtered or ALD film isn't made so, and its structure may differ.", "known_errors": "At 34 sites r²SCAN's search was repeated with twice the effort and another seed. Of their 50 lowest barriers, 37 stayed within 0.05 eV. The rest moved by a median of 24%, and three several-fold, mostly as the defect began in another form. At the full cutoff and with opposite finite differences, 12 hops' r²SCAN prefactors moved by 0.08 of a decade (root mean square; 20%), but the harmonic approximation itself wasn't tested. Converged again in cells eight times as large, in r²SCAN at the lower cutoff, 61 barriers moved by 0.10 eV (root mean square; 12% of their mean), and most where the defect rearranges the film widely. Nine more had saddles whose filled level lay over r²SCAN's conduction edge or within 0.3 eV of it, and at least four of those ionised. Even with their electrons kept at the defect, the nine fell by 25% on average (17% in HSE06 at those structures), and two by over 75%. At the same structures, 31 r²SCAN barriers differed in VASP by 0.05 eV (root mean square; 6%). Against the RPA at the same structures, 36 barriers of defects with H were on average 12% lower in r²SCAN, and 7 to 8% in HSE06 and DD-PBE0, while HISS's scattered by 12%. For 24 of bare vacancies, the root mean square difference was 5% in HSE06 and DD-PBE0, 10% in r²SCAN and 14% in HISS. ", "lab_check": "We found no measurement of single hops in a film, or of H⁻'s, so only H⁺'s long-range diffusion was tested. For H⁺ in crystalline In₂O₃, HSE06's diffusivity at 450 °C was 6 times the measured one, within our bar of 30 times, but its activation energy was 44% (0.21 eV) too high, which misses our bar of 25%. In amorphous InGaZnO₄, HSE06's diffusivity (a geometric mean of eight cells) was off from four measured ones by a factor of 12 (from the logarithms' root mean square), within the bar of 30, being about 12 times too low at 100 °C and 19 times too high at 400. Its activation energy was 54% (0.44 eV) over the slope through those four, which misses the bar of 25%, and the other methods' were 46 to 68% over. The search was widened after the first comparison, in which HSE06 had a factor of 14 and 61%. The four are from one study, by way of a later paper's figure, of films rich in H whose ratio we took to be 1:1:1, and don't lie on one line: deuterium's slope up to 200 °C is 0.89 eV, and H's from 300 °C is 1.29. In crystalline ZnO, where we set no bar as measured slopes disagree, HSE06's diffusivity at 300 °C was about 85 times two measured ones, which traps may lower. Models of films' anneals and transistors' drift that were built on like calculations have missed their tests against measurements.", "cell": {"atoms": "In24 Ga24 Zn24 O96", "side_Å": 12.9, "film's_density_g/cm³": 5.88}, "site": "cell 6, site 91, an O that was chosen at random, apart from its cell's others", "charges": [{"charge": "+1", "start": {"hydrogen_is": "a hydroxyl", "hydrogen": [{"nearest_O_Å": 0.974, "next_O_Å": 2.02, "between_those_O_Å": 2.7, "nearest_O's_metals": "Zn at 2.10 Å (4 O), In at 2.17 Å (5 O), In at 2.65 Å (6 O)", "Bader_charge_e": 0.59}]}, "search": "14 relaxations at neighbouring places, 57 NEBs and 68 saddles", "hops": [{"hop": "the proton moves to another O", "saddles_on_the_way": 1, "H_moves_Å": [0.96], "film's_change": {"furthest_move": "Ga by 0.73 Å", "move_over_0.5_Å": "1 Ga", "bonds_broken": "1 Ga–O", "bonds_made": "1 Ga–O"}, "saddle": {"its_unstable_mode_moves_most": "H", "hydrogen": [{"nearest_O_Å": 1.19, "next_O_Å": 1.25, "between_those_O_Å": 2.37, "nearest_O's_metals": "Zn at 1.93 Å (4 O), In at 2.10 Å (5 O), Ga at 2.25 Å (6 O)", "Bader_charge_e": 0.61}], "atoms_within_3.5_Å_of_the_moving_H_xyz": "H 0.00 0.00 0.00; O 0.46 1.10 -0.06; O 0.08 -1.23 0.22; Ga 1.80 -0.21 1.17; Zn 1.05 1.42 -1.87; O 0.56 0.46 2.60; In 1.36 -1.94 -1.32; In -0.19 2.35 1.51; Zn -1.63 -2.34 0.33; O 2.96 -0.81 -0.22; O -2.11 -1.23 1.92; O 1.89 -0.35 -2.58; In -0.20 -1.49 2.86; O -2.23 1.78 1.91; O -2.29 0.48 -2.58; Zn -3.33 0.01 1.02", "imaginary_wavenumber_cm⁻¹": 836}, "end": {"hydrogen_is": "a hydroxyl", "hydrogen": [{"nearest_O_Å": 0.993, "next_O_Å": 1.7, "between_those_O_Å": 2.62, "nearest_O's_metals": "Zn at 1.93 Å (4 O), In at 2.09 Å (5 O)", "Bader_charge_e": 0.62}]}, "end_over_the_start_eV": {"r²SCAN": 0.21, "HSE06": 0.18, "DD-PBE0": 0.19, "HISS": 0.23, "HSE06, relaxed": 0.18}, "barrier_eV": {"r²SCAN": 0.41, "HSE06": 0.45, "DD-PBE0": 0.48, "HISS": 0.6, "HSE06, relaxed": 0.46}, "barrier's_range_across_methods": {"eV": 0.19, "percent_of_their_mean": 40}, "zero-point_change_eV": -0.15, "rates": {"100 °C": {"prefactor_THz": 800.0, "log10_of_the_rate_per_second": {"r²SCAN": 9.3, "HSE06": 8.8, "DD-PBE0": 8.4, "HISS": 6.7, "HSE06, relaxed": 8.7}, "range_in_decades": 2.6, "H's_rate_over_D's": 3.8}, "250 °C": {"prefactor_THz": 230.0, "log10_of_the_rate_per_second": {"r²SCAN": 10.4, "HSE06": 10.0, "DD-PBE0": 9.7, "HISS": 8.5, "HSE06, relaxed": 10.0}, "range_in_decades": 1.9, "H's_rate_over_D's": 2.7}, "400 °C": {"prefactor_THz": 120.0, "log10_of_the_rate_per_second": {"r²SCAN": 11.0, "HSE06": 10.7, "DD-PBE0": 10.5, "HISS": 9.5, "HSE06, relaxed": 10.7}, "range_in_decades": 1.4, "H's_rate_over_D's": 2.3}}}, {"hop": "the proton moves to another O", "saddles_on_the_way": 1, "H_moves_Å": [1.98], "film's_change": {"furthest_move": "O by 0.74 Å", "move_over_0.5_Å": "1 O", "bonds_broken": "1 Zn–O", "bonds_made": "1 Ga–O and 2 Zn–O"}, "saddle": {"its_unstable_mode_moves_most": "H", "hydrogen": [{"nearest_O_Å": 1.164, "next_O_Å": 1.27, "between_those_O_Å": 2.36, "nearest_O's_metals": "Zn at 1.90 Å (3 O), Zn at 1.95 Å (5 O), In at 2.34 Å (6 O)", "Bader_charge_e": 0.61}], "atoms_within_3.5_Å_of_the_moving_H_xyz": "H 0.00 0.00 0.00; O -0.95 -0.22 0.63; O 1.18 -0.27 -0.37; Zn -0.88 -1.96 -0.12; In 0.84 -0.66 2.07; O 1.37 1.34 1.82; Zn -2.54 0.78 0.14; Ga 2.49 1.05 0.08; O 0.37 -2.63 1.39; O 1.65 2.47 -0.80; In 2.12 -0.99 -2.09; O -1.43 2.64 1.14; O -2.91 -0.96 -1.47; In 0.54 3.29 0.72", "imaginary_wavenumber_cm⁻¹": 741}, "end": {"hydrogen_is": "a hydroxyl", "hydrogen": [{"nearest_O_Å": 0.974, "next_O_Å": 2.17, "between_those_O_Å": 2.87, "nearest_O's_metals": "Zn at 2.04 Å (4 O), Zn at 2.09 Å (4 O), In at 2.48 Å (6 O)", "Bader_charge_e": 0.58}]}, "end_over_the_start_eV": {"r²SCAN": 0.38, "HSE06": 0.37, "DD-PBE0": 0.38, "HISS": 0.41, "HSE06, relaxed": 0.38}, "barrier_eV": {"r²SCAN": 0.72, "HSE06": 0.77, "DD-PBE0": 0.79, "HISS": 0.91, "HSE06, relaxed": 0.78}, "barrier's_range_across_methods": {"eV": 0.19, "percent_of_their_mean": 24}, "zero-point_change_eV": -0.15, "rates": {"100 °C": {"prefactor_THz": 410.0, "log10_of_the_rate_per_second": {"r²SCAN": 4.9, "HSE06": 4.3, "DD-PBE0": 3.9, "HISS": 2.3, "HSE06, relaxed": 4.1}, "range_in_decades": 2.6, "H's_rate_over_D's": 4.1}, "250 °C": {"prefactor_THz": 110.0, "log10_of_the_rate_per_second": {"r²SCAN": 7.1, "HSE06": 6.7, "DD-PBE0": 6.4, "HISS": 5.3, "HSE06, relaxed": 6.6}, "range_in_decades": 1.9, "H's_rate_over_D's": 2.8}, "400 °C": {"prefactor_THz": 58.0, "log10_of_the_rate_per_second": {"r²SCAN": 8.4, "HSE06": 8.0, "DD-PBE0": 7.8, "HISS": 7.0, "HSE06, relaxed": 7.9}, "range_in_decades": 1.4, "H's_rate_over_D's": 2.3}}}, {"hop": "the proton moves to another O", "saddles_on_the_way": 2, "at_the_highest": "H turns on its O", "H_moves_Å": [3.15], "film's_change": {"furthest_move": "O by 0.74 Å", "move_over_0.5_Å": "2 O", "bonds_broken": "1 In–O and 1 Zn–O", "bonds_made": "1 Ga–O and 1 Zn–O"}, "saddle": {"its_unstable_mode_moves_most": "H", "hydrogen": [{"nearest_O_Å": 0.957, "next_O_Å": 2.31, "between_those_O_Å": 3.02, "nearest_O's_metals": "Ga at 1.96 Å (5 O), In at 2.11 Å (5 O)", "Bader_charge_e": 0.53}], "atoms_within_3.5_Å_of_the_moving_H_xyz": "H 0.00 0.00 0.00; O 0.54 0.62 -0.49; Zn -1.84 -1.15 0.24; O -1.84 0.38 1.35; In 0.09 0.10 2.41; O -0.25 -1.87 1.62; Ga 1.90 1.77 0.32; In 1.66 -0.30 -2.03; O 0.79 2.02 1.97; O 2.10 -0.66 1.95; O 0.01 -1.24 -2.82; O -1.82 -2.66 -0.85; O 3.20 0.90 -0.84; O 2.70 -1.80 -1.15; O 1.14 3.25 -0.57", "imaginary_wavenumber_cm⁻¹": 548}, "end": {"hydrogen_is": "a hydroxyl", "hydrogen": [{"nearest_O_Å": 0.988, "next_O_Å": 1.77, "between_those_O_Å": 2.66, "nearest_O's_metals": "In at 2.11 Å (5 O), Zn at 2.19 Å (5 O), In at 2.28 Å (6 O)", "Bader_charge_e": 0.59}]}, "end_over_the_start_eV": {"r²SCAN": 0.56, "HSE06": 0.52, "DD-PBE0": 0.53, "HISS": 0.57, "HSE06, relaxed": 0.53}, "barrier_eV": {"r²SCAN": 0.95, "HSE06": 1.06, "DD-PBE0": 1.09, "HISS": 1.25, "HSE06, relaxed": 1.07}, "barrier's_range_across_methods": {"eV": 0.29, "percent_of_their_mean": 27}, "zero-point_change_eV": -0.09, "rates": {"100 °C": {"prefactor_THz": 200.0, "log10_of_the_rate_per_second": {"r²SCAN": 1.4, "HSE06": 0.0, "DD-PBE0": -0.5, "HISS": -2.5, "HSE06, relaxed": -0.2}, "range_in_decades": 4.0, "H's_rate_over_D's": 1.6}, "250 °C": {"prefactor_THz": 130.0, "log10_of_the_rate_per_second": {"r²SCAN": 4.9, "HSE06": 3.9, "DD-PBE0": 3.6, "HISS": 2.1, "HSE06, relaxed": 3.8}, "range_in_decades": 2.8, "H's_rate_over_D's": 1.5}, "400 °C": {"prefactor_THz": 110.0, "log10_of_the_rate_per_second": {"r²SCAN": 6.9, "HSE06": 6.1, "DD-PBE0": 5.9, "HISS": 4.7, "HSE06, relaxed": 6.0}, "range_in_decades": 2.2, "H's_rate_over_D's": 1.4}}}]}, {"charge": "−1", "start": {"hydrogen_is": "H on metal", "hydrogen": [{"nearest_O_Å": 2.357, "its_metals": "Zn at 1.59 Å (4 O), Ga at 1.74 Å (4 O)", "Bader_charge_e": -0.45}]}, "search": "43 relaxations at neighbouring places, 16 NEBs and 19 saddles", "ionising": "It can give electrons to the conduction band, as it becomes a hydroxyl. In r²SCAN the lowest such way found has its top 1.36 eV over the start. That is only an upper bound, and has no rate, since the band lies well over its true edge at this k-point.", "hops": [{"hop": "H moves among the metals", "saddles_on_the_way": 1, "H_moves_Å": [1.53], "film's_change": {"furthest_move": "Zn by 0.85 Å", "move_over_0.5_Å": "1 Zn, 1 In, 1 Ga and 1 O", "bonds_broken": "1 In–O, 2 Ga–O and 1 Zn–O", "bonds_made": "2 In–O and 1 Ga–O"}, "saddle": {"its_unstable_mode_moves_most": "H", "hydrogen": [{"nearest_O_Å": 2.495, "its_metals": "Zn at 1.68 Å (4 O), Zn at 2.08 Å (4 O)", "Bader_charge_e": -0.46}], "atoms_within_3.5_Å_of_the_moving_H_xyz": "H 0.00 0.00 0.00; Zn 0.30 1.59 -0.46; Zn -0.30 -2.06 -0.09; Ga 2.00 -0.52 1.21; O 0.81 0.35 2.33; O 1.60 -1.91 0.15; O 0.08 0.97 -2.34; O -1.46 2.07 0.80; Ga -0.61 1.55 2.41; O -1.15 -2.12 -1.81; O -0.71 -2.49 1.73; O 1.83 2.46 0.70; Ga -2.99 1.04 0.38; Ga -1.68 0.93 -2.77; O -2.93 0.97 -1.44; O 3.42 0.11 0.13", "imaginary_wavenumber_cm⁻¹": 98}, "end": {"hydrogen_is": "H on metal", "hydrogen": [{"nearest_O_Å": 2.437, "its_metals": "Zn at 1.68 Å (3 O), Zn at 1.84 Å (4 O)", "Bader_charge_e": -0.47}]}, "end_over_the_start_eV": {"r²SCAN": 0.08, "HSE06": 0.11, "DD-PBE0": 0.12, "HISS": 0.22, "HSE06, relaxed": 0.11}, "barrier_eV": {"r²SCAN": 0.25, "HSE06": 0.25, "DD-PBE0": 0.25, "HISS": 0.29, "HSE06, relaxed": 0.23}, "barrier's_range_across_methods": {"eV": 0.06, "percent_of_their_mean": 25}, "zero-point_change_eV": -0.07, "rates": {"100 °C": {"prefactor_THz": 84.0, "log10_of_the_rate_per_second": {"r²SCAN": 10.6, "HSE06": 10.6, "DD-PBE0": 10.5, "HISS": 10.0, "HSE06, relaxed": 10.8}, "range_in_decades": 0.9, "H's_rate_over_D's": 1.5}, "250 °C": {"prefactor_THz": 58.0, "log10_of_the_rate_per_second": {"r²SCAN": 11.4, "HSE06": 11.4, "DD-PBE0": 11.3, "HISS": 10.9, "HSE06, relaxed": 11.5}, "range_in_decades": 0.6, "H's_rate_over_D's": 1.3}, "400 °C": {"prefactor_THz": 48.0, "log10_of_the_rate_per_second": {"r²SCAN": 11.8, "HSE06": 11.8, "DD-PBE0": 11.8, "HISS": 11.5, "HSE06, relaxed": 12.0}, "range_in_decades": 0.5, "H's_rate_over_D's": 1.2}}}]}], "note_on_the_runs": "A run of rough relaxations has up to four, with the time of all and the steps of the longest.", "run_times": ["rough r²SCAN relaxations of a search, in our DFT code, 16 runs (169 atoms): 92 to 542 s each on 8 vCPUs (AMD EPYC).", "rough r²SCAN bands, with their saddles and descents, in our DFT code, 73 runs (169 atoms): 97 to 2,255 s each on 8 vCPUs (AMD EPYC).", "r²SCAN saddle search and single point, in our DFT code, 5 runs (169 atoms): 255 to 325 s each on 8 vCPUs (AMD EPYC).", "single points in HSE06, DD-PBE0, HISS, with the search for lower states, in our DFT code, 8 runs (169 atoms): 37 to 92 s each on one H200.", "HSE06 saddle search and single point, in our DFT code, 4 runs (169 atoms): 28 to 35 s each on one H200.", "r²SCAN relaxation and single point, in our DFT code, 4 runs (169 atoms): 210 to 355 s each on 8 vCPUs (AMD EPYC).", "HSE06 relaxation and single point, in our DFT code, 4 runs (169 atoms): 22 to 49 s each on one H200.", "the whole cell's rough r²SCAN force constants, by finite differences, in our DFT code, 6 runs (169 atoms): 158 to 220 s each on one H200."]}